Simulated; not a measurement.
{"formula": "C4H16In2N2S7Sb2", "space_group": "C2/c", "property": "band gap", "method": {"name": "HSE06, without phonons or spin–orbit coupling, but for the values that name the coupling", "program": "dft", "known_error": "In our tests on 150 semiconductors to which it gave 1 to 4 eV, HSE06 missed the measured gap by 0.3 eV on average, and was up to about 1 eV too narrow in ionic ones."}, "notes": ["HSE06's band edges were sought on its k-mesh, at points where the ground state's bands lie at or near their edges, and where its own levels pointed to a narrower gap. So a place that symmetry doesn't fix is usually taken from those bands, and is only rough.", "The change that spin–orbit coupling makes to the gap is from HSE06 made self-consistent with it.", "Coordinates of k are in the reciprocal axes of the conventional cell."], "values": {"band_gap_eV": 3.66, "gap_type": "indirect", "valence_top_at": "near k = (0.76, 0.21, 0.11)", "conduction_bottom_at": "zone-boundary point k = (0.5, 0.5, 0)", "least_direct_gap_eV": 3.73, "least_direct_gap_at": "near k = (0.75, 0.33, 0)", "band_gap_with_spin_orbit_eV": 3.62, "least_direct_gap_with_spin_orbit_eV": 3.69}, "structure": {"cell": {"a": 19.388, "b": 6.973, "c": 16.691, "beta": 123.79}, "sites": [["N", "8f", 0.1914, 0.0756, 0.3499], ["H", "8f", 0.1303, 0.0627, 0.3292], ["H", "8f", 0.1623, 0.1458, 0.212], ["H", "8f", 0.1662, 0.3447, 0.2823], ["H", "8f", 0.1809, 0.1812, 0.7787], ["H", "8f", 0.2223, 0.2053, 0.9044], ["H", "8f", 0.2254, 0.1282, 0.419], ["H", "8f", 0.2147, 0.3935, 0.132], ["H", "8f", 0.2602, 0.2328, 0.3104], ["In", "8f", 0.0451, 0.2685, 0.8933], ["Sb", "8f", 0.0353, 0.2333, 0.4514], ["C", "8f", 0.1952, 0.2102, 0.2836], ["C", "8f", 0.2223, 0.1189, 0.8501], ["S", "4e", 0, 0.9299, 0.25], ["S", "8f", 0.0795, 0.365, 0.6096], ["S", "8f", 0.124, 0.4325, 0.4222], ["S", "8f", 0.1349, 0.034, 0.0211]], "relaxed_in": "r²SCAN+rVV10", "starting_structure": "a measured one from the Crystallography Open Database"}, "ground_state": {"method": "r²SCAN+rVV10", "program": "dft", "energy_above_hull_meV_per_atom": 47, "band_gap_eV": 3.06, "band_gap_with_spin_orbit_eV": 3.02, "magnetic_order": "none"}, "notes_on_the_results": {"notes": ["At their nearest, the two edges' k-points lie 0.29 Å⁻¹ apart."]}, "run_times": {"this_property": ["HSE06 single point with band energies, 2 runs (66 atoms): 28 s (5 k-points, bands at 3 k-points) and 49 s (9 k-points, bands at 8 k-points) on 32 vCPUs (AMD EPYC).", "HSE06+SOC single point with band energies (66 atoms, 5 k-points, bands at 3 k-points): 3.3 min on 32 vCPUs (AMD EPYC).", "Together these used 2.5 vCPU-hours."]}}